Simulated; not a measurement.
{"formula": "LaPd4Ga6", "space_group": "P-6m2", "property": "optical response and colour of a metal", "method": {"name": "r²SCAN", "program": "dft", "known_error": "In our tests on 21 metals, its reflectance near 633 nm missed the measured one by 4 percentage points in the median, but by 19 to 28 in copper, TiN and AuAl₂, and in an earlier test by 38 in VN."}, "notes": ["The spectrum is that of independent particles, without local fields or spin–orbit coupling. The free electrons' damping isn't calculated, but taken as 0.1 eV. The transitions between bands are smeared by 0.1 eV, and their lifetimes, which would smooth peaks and dips, are left out.", "A reflectance is a flat surface's at normal incidence, and the colour is that of its mirror reflection in daylight. They and ε are means over polarisations. The film is free-standing and has that mean ε, and the sunlight is AM1.5G. The sphere is far smaller than the wavelength, and a value for a range is a mean over photon energy.", "r²SCAN misplaces the f levels of La, so the transitions from or to them are unreliable.", "The lowest plasmon is taken as the first energy at which ε₁ rises through zero with an ε₂ under 2, or under 5 if that zero is sharp. The strongest peak of energy loss can lie far higher. Over 8 eV ε₁ often grazes zero, so the plasmon can be many eV wide, and another zero could have counted. Its energy hasn't been tested against measurement."], "structure": {"cell": {"a": 7.299, "c": 4.113}, "sites": [["La", "1a", 0, 0, 0], ["Pd", "1c", "1/3", "2/3", 0], ["Pd", "3k", 0.7966, 0.2034, 0.5], ["Ga", "3j", 0.5357, 0.4643, 0], ["Ga", "3k", 0.2008, 0.7992, 0.5]], "relaxed_in": "r²SCAN", "starting_structure": "a calculated one from the Alexandria database"}, "values": {"unscreened_plasma_energy_of_free_electrons_eV": 4.97, "least_unscreened_plasma_energy_over_polarisations_eV": 4.18, "polarisation_of_plasmon_and_onset": "along c", "lowest_plasmon_eV": 13.04, "interband_onset_eV": null, "reflectance_percent": {"450 nm": 51, "550 nm": 63, "633 nm": 68, "650 nm": 69}, "permittivity_at_633_nm": {"ε1": -12, "ε2": 16}, "interband_ε2": {"0.5 eV": 97, "0.75 eV": 75, "1 eV": 47, "1.25 eV": 35, "1.5 eV": 26, "2 eV": 15, "3 eV": 10, "5 eV": 7.6}, "plasmonic_quality_−ε1/ε2_at_633_nm": 0.7, "colour_CIELAB": {"L*": 83, "a*": 2, "b*": 11, "C*": 11}, "sunlight_absorbed_by_an_opaque_piece_percent": 31, "daylight_through_a_10_nm_film_percent": 30, "width_of_hyperbolic_range_eV": 0.0, "absorption_of_a_small_sphere_in_water_um2_per_um3": {"400 to 700 nm": 21, "700 to 1350 nm": 3.4}, "mean_interband_ε2_from_800_to_2500_nm": 53}, "ground_state": {"method": "r²SCAN", "program": "dft", "energy_above_hull_meV_per_atom": 55, "magnetic_order": "none"}, "notes_on_the_results": {"notes": ["The free electrons' plasma energy is 4.97 eV (4.2 across c and 6.3 along c). The plasmon is given for light polarised along c, where the crystal conducts best. That polarisation's ε₁ first rises through zero at 3.08 eV, but with an ε₂ of 8.6 that is too damped to count as a plasmon. The lowest zero that is sharp, or has little loss, is the plasmon at 13.04 eV.", "For light polarised along c, the ε₂ of the transitions between bands is already over 1 at 0.3 eV, the lowest energy that is looked at, so no onset is given. A clear window, in which it stays under 1 just above the plasmon, is looked for only where the plasmon lies under 5 eV.", "At 633 nm, by axis, ε is −9.7 + 19i across c and −15 + 11i along c. Depending on the polarisation, it reflects 65% across c and 75% along c, a contrast of 11 points by the unrounded values.", "The absorption of a small sphere of it in water has no strong, clear peak between 0.5 and 5 eV, but rises to 65 μm² per μm³ by 5 eV. The sphere's plasmon needs ε₁ near −3.5 and a small ε₂.", "From 3.21 eV to 3.55 eV, ε₁ is negative for one polarisation and positive for another, and that is the widest of several such stretches. But to count as hyperbolic it has to be larger in size than ε₂ in both, and no such range is 0.05 eV wide. Within that stretch it comes nearest at 3.40 eV, where ε is −3.7 + 10i across c and 1.5 + 9.9i along c."]}, "run_times": {"this_property": ["r²SCAN single point with independent-particle optics (11 atoms, 396 k-points, 172 bands, k·p interpolation between the k-points): 1.9 min on 4 vCPUs (AMD EPYC)."]}}